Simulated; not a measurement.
{"series": "Guests making the same hops into vacancies of amorphous W₆₄B₂₀N₁₆, in which only the guest changes", "guest": "Si", "host": "amorphous W₆₄B₂₀N₁₆", "what": "One Si atom on a site of W, hopping into a vacancy of that site's element beside it. A real glass needn't diffuse by vacancies, which can close up, above all when it's warm.", "method": "Plane-wave PAW DFT in our DFT code, in neutral cells at the host's own lattice, with a Gaussian smearing of 0.1 eV and no vibrational terms. r²SCAN relaxed the atoms to about 0.025 eV/Å, and ran climbing-image elastic bands to 0.06, at the one k-point (¼, ¼, ¼) and without the program's default test that a top has only one unstable direction. Its energies are single points with a search for lower electronic states, on a shifted 2×2×2 mesh, with a smooth cutoff centred on 510 eV, and are extrapolated to no smearing. PBEsol and RPBE have the same structures, scaled to the host's volume in that functional, with no relaxation or search of their own, so a very low barrier can come out negative. They start from r²SCAN's state, or for a foreign guest from V to Ni afresh, with a moment on it.", "search": "The learned potential PET-MAD-S 1.6 tried 24 random vacancies, each with up to three of its nearest like atoms. 24 stayed open at both ends of a hop with a barrier, and each took its easiest such hop. r²SCAN ran 12 of them for the host's own atom, and these are among those that it confirmed. So they aren't a fair sample of all its sites, and probably favour that atom over a guest. A guest starts from that atom's band. The potential also relaxed three bowed paths for it, and r²SCAN ran the lowest that went another way, if that was about as low. Other neighbours' hops, and the vacancy's way back round the guest, weren't tried.", "definitions": "The substitution energy is that of exchanging a host atom for the guest, with both elements as reservoirs. It and the binding count from any lower state to which the host relaxed once its atom was put back (host_settled_by_eV). A vacancy's formation energy is against its own element too. The binding is positive where the guest makes the vacancy cheaper to form. The barrier is the path's top over its start. The activation over the host's own atom is the guest's barrier, less that atom's on the same hop and less the binding. An element's reference is its crystal, relaxed in each functional: diamond-type Si; body-centred cubic W. A rate is (kT/h) exp(−barrier/kT), with that prefactor assumed, for a guest that is already at the start. It ignores the hop back, and so is no rate of diffusion. Neighbours lie within 0.45 Å of the sum of the two covalent radii. Charges and volumes are Bader's, and are null where the program warned of unstable basins at or beside the guest, and for Be, whose charges proved erratic. Moments are Hirshfeld's, and in a host that is otherwise no magnet a small one on the cell alone may be an artefact. atoms_near lists those within 3.6 Å of the guest, by their x, y and z from it in Å. band is at the one k-point, and gives each image's distance of the guest from its start in Å, and its energy in eV. Of the other bands, an unfinished one was usually stopped as too high, so its top is no saddle, and one to no well ends under 0.05 eV below its top. band's_warnings are the program's own codes. estimated_change_at_a_relaxed_volume_eV comes from the pressures and the bulk modulus, and isn't included in any value.", "lab_check": "This sort of host hasn't been checked. In metallic glasses, changes between guests in the main method's mean activation over the host's own atom missed those in measured activation energies of diffusion by 105% of their size.", "known_errors": "Sites differ, and one guest's barriers in one host scatter by a median 60% of their mean. A missed path leaves a barrier too high. Twice as many bowed paths from another seed moved 48 barriers by a mean of 0.000 eV (0.0% of their mean size). Going from the one k-point to the mesh moved 1309 barriers of voids and vacancies by a mean of 0.05 eV (5% of their mean size), and a 3×3×3 mesh then moved 16 voids' barriers by a mean of 0.02 eV (1% of their mean size). VASP's r²SCAN, on the same structures, differed from 23 barriers by a mean of 0.005 eV (0.5% of their mean size). The test of a top's order left 13 voids' barriers unchanged, 12 of them in metallic glasses. Three more, in trial cells of nitrides, gave no comparison, as the repeat found a lower start. No larger cell was tried.", "the_host": {"cells": "3 periodic cells with no surface, chosen from four or five for a low energy and no strong Bragg peak, though so small a cell can be partly ordered or demixed. Learned potentials quenched them from the melt (NEP89, under 1 GPa, at about 10 and 200 K/ps; PET-MAD-S 1.6 at about 400 K/ps), with springs to keep hot anions from pairing. The learned PET-MAD-S 1.6 annealed each briefly and kept whichever of 630 or more local disturbances, swaps of unlike atoms among them, lowered it, and r²SCAN relaxed it to about zero stress. Such a glass can still settle further, and a deposited film can be more porous, less pure or crystalline.", "atoms_in_a_cell": {"B": 22, "N": 18, "W": 70}, "in_r²SCAN_without_spin": {"density_g_cm3": 16.06, "one_cell's_rough_bulk_modulus_GPa": 290, "states_at_the_Fermi_level_per_eV_and_atom": 0.43, "mean_Bader_charges_e": {"B": -0.95, "N": -1.54, "W": 0.7}}}, "over_the_hops": {"on_W_sites": {"substitution_energy_eV": {"count": 4, "mean": {"r²SCAN": 0.45, "PBEsol": 0.28, "RPBE": 0.4}, "r²SCAN's_range": [-0.47, 1.0], "r²SCAN's_standard_error": 0.34, "methods'_agreement_beyond_0.05_eV": {"on_each_member's_sign": {"agree": 4, "disagree": 0}, "on_each_pair's_order": {"agree": 6, "disagree": 0}}}, "binding_to_the_vacancy_eV": {"count": 3, "mean": {"r²SCAN": -0.14, "PBEsol": -0.14, "RPBE": -0.08}, "r²SCAN's_range": [-0.26, -0.07], "r²SCAN's_standard_error": 0.06, "methods'_agreement_beyond_0.05_eV": {"on_each_member's_sign": {"agree": 2, "disagree": 0, "too_close_to_tell": 1}, "on_each_pair's_order": {"agree": 1, "disagree": 0, "too_close_to_tell": 2}}}, "barrier_eV": {"count": 4, "mean": {"r²SCAN": 0.32, "PBEsol": 0.21, "RPBE": 0.26}, "r²SCAN's_range": [0.06, 0.57], "r²SCAN's_standard_error": 0.11, "methods'_agreement_beyond_0.05_eV": {"on_each_member's_sign": {"agree": 3, "disagree": 0, "too_close_to_tell": 1}, "on_each_pair's_order": {"agree": 5, "disagree": 0, "too_close_to_tell": 1}}}, "activation_over_the_host's_own_atom_eV": {"count": 3, "mean": {"r²SCAN": -0.45, "PBEsol": -0.4, "RPBE": -0.39}, "r²SCAN's_range": [-0.78, -0.18], "r²SCAN's_standard_error": 0.18, "methods'_agreement_beyond_0.05_eV": {"on_each_member's_sign": {"agree": 2, "disagree": 0, "too_close_to_tell": 1}, "on_each_pair's_order": {"agree": 3, "disagree": 0}}}}}, "hops": [{"hop": 1, "cell": 2, "between_sites_of": "W", "barrier_eV": {"r²SCAN": 0.57, "PBEsol": 0.43, "RPBE": 0.5}, "end_over_start_eV": {"r²SCAN": 0.03, "PBEsol": -0.05, "RPBE": 0.02}, "substitution_energy_eV": {"r²SCAN": 0.37, "PBEsol": 0.16, "RPBE": 0.36}, "binding_to_the_vacancy_eV": {"r²SCAN": -0.26, "PBEsol": -0.26, "RPBE": -0.13}, "activation_over_the_host's_own_atom_eV": {"r²SCAN": -0.18, "PBEsol": -0.02, "RPBE": -0.14}, "barrier_of_the_host's_own_atom_eV": {"r²SCAN": 1.01, "PBEsol": 0.71, "RPBE": 0.78}, "vacancy's_formation_energy_with_no_guest_eV": {"r²SCAN": 1.49, "PBEsol": 1.82, "RPBE": 1.51}, "log10_of_the_hop's_rate_per_s": {"100 °C": {"r²SCAN": 5.1, "PBEsol": 7.0, "RPBE": 6.1, "spread": 1.9}, "400 °C": {"r²SCAN": 8.9, "PBEsol": 9.9, "RPBE": 9.4, "spread": 1.0}}, "in_r²SCAN": {"with_no_vacancy": {"distance_from_the_site_Å": 0.1, "neighbours": {"B": {"count": 2, "shortest_Å": 2.2, "mean_Å": 2.22}, "N": {"count": 1, "shortest_Å": 1.87, "mean_Å": 1.87}, "W": {"count": 7, "shortest_Å": 2.54, "mean_Å": 2.77}}, "charge_e": 0.88, "volume_Å³": 10.5, "moment_μB": 0.0}, "at_the_start": {"neighbours": {"B": {"count": 2, "shortest_Å": 2.14, "mean_Å": 2.16}, "W": {"count": 6, "shortest_Å": 2.55, "mean_Å": 2.77}}, "charge_e": 0.29, "volume_Å³": 13.9, "moment_μB": 0.0, "atoms_near": "B -1.66 0.10 1.34; B -0.04 2.01 -0.86; W -0.41 2.15 1.30; W 0.33 -0.12 2.67; W -1.14 -2.25 0.95; W 1.20 -0.42 -2.42; N -0.94 -0.73 -2.54; N 2.46 -1.10 -0.88; W 1.91 -1.82 1.09; N 0.58 -2.88 -0.08; W -2.48 1.84 -0.19; W -2.36 -1.68 -1.33; B 2.59 0.07 2.01; W -0.79 1.47 -2.92; B 2.66 1.93 -1.37"}, "at_the_top": {"neighbours": {"B": {"count": 1, "shortest_Å": 2.13, "mean_Å": 2.13}, "W": {"count": 4, "shortest_Å": 2.47, "mean_Å": 2.63}}, "charge_e": 0.3, "volume_Å³": 14.2, "moment_μB": 0.0, "atoms_near": "B -0.81 1.75 -0.91; W -1.09 1.83 1.26; B -2.25 -0.25 1.24; W 0.62 -0.75 -2.45; W -0.36 -0.50 2.59; N 1.97 -1.53 -0.92; W 1.30 -2.20 1.05; B 1.93 -0.30 1.97; B 2.00 1.55 -1.46; N -1.55 -1.13 -2.48; N -0.06 -3.14 -0.19; W 1.25 1.97 2.32; W 0.98 3.19 -0.17; W -1.74 -2.70 0.92; W -1.44 1.04 -2.96; W -3.13 1.49 -0.26"}, "moving_most_across_the_top": "the guest", "at_the_end": {"neighbours": {"B": {"count": 3, "shortest_Å": 2.19, "mean_Å": 2.25}, "W": {"count": 7, "shortest_Å": 2.51, "mean_Å": 2.76}}, "charge_e": 0.34, "volume_Å³": 13.2, "moment_μB": 0.0}, "jump_Å": 1.61, "neighbours_left_behind": 3, "other_atoms_that_moved_over_1_Å": [], "band": [[0.0, 0.0], [0.0, 0.09], [0.0, 0.1], [0.3, 0.26], [0.7], [1.2, 0.19], [1.6, -0.06]], "moved_with_spin": false, "rise_in_the_cell's_pressure_from_start_to_top_GPa": -0.39, "estimated_change_at_a_relaxed_volume_eV": {"barrier": -0.02}}}, {"hop": 2, "cell": 2, "between_sites_of": "W", "barrier_eV": {"r²SCAN": 0.31, "PBEsol": 0.2, "RPBE": 0.25}, "end_over_start_eV": {"r²SCAN": -0.99, "PBEsol": -1.07, "RPBE": -0.93}, "substitution_energy_eV": {"r²SCAN": 0.9, "PBEsol": 0.67, "RPBE": 0.78}, "binding_to_the_vacancy_eV": {"r²SCAN": -0.08, "PBEsol": -0.11, "RPBE": -0.09}, "activation_over_the_host's_own_atom_eV": {"r²SCAN": -0.78, "PBEsol": -0.71, "RPBE": -0.7}, "barrier_of_the_host's_own_atom_eV": {"r²SCAN": 1.18, "PBEsol": 1.02, "RPBE": 1.04}, "vacancy's_formation_energy_with_no_guest_eV": {"r²SCAN": 1.67, "PBEsol": 1.92, "RPBE": 1.61}, "log10_of_the_hop's_rate_per_s": {"100 °C": {"r²SCAN": 8.6, "PBEsol": 10.2, "RPBE": 9.6, "spread": 1.6}, "400 °C": {"r²SCAN": 10.8, "PBEsol": 11.7, "RPBE": 11.3, "spread": 0.9}}, "in_r²SCAN": {"with_no_vacancy": {"distance_from_the_site_Å": 0.1, "neighbours": {"B": {"count": 1, "shortest_Å": 2.2, "mean_Å": 2.2}, "W": {"count": 9, "shortest_Å": 2.53, "mean_Å": 2.78}}, "charge_e": 0.31, "volume_Å³": 11.6, "moment_μB": 0.0}, "at_the_start": {"neighbours": {"B": {"count": 1, "shortest_Å": 2.22, "mean_Å": 2.22}, "N": {"count": 1, "shortest_Å": 1.85, "mean_Å": 1.85}, "W": {"count": 7, "shortest_Å": 2.59, "mean_Å": 2.76}}, "charge_e": 0.7, "volume_Å³": 11.7, "moment_μB": 0.0, "atoms_near": "N 1.65 -0.50 -0.68; B -2.19 -0.21 0.30; W -1.13 1.06 2.07; B 0.14 -2.57 0.37; W -1.48 0.39 -2.10; W 0.64 -1.64 -2.03; W 0.56 2.24 -1.37; W -1.28 -1.60 1.87; B -0.47 2.68 0.54; W -1.67 -2.11 -0.87; W 3.12 0.54 0.26; W -2.51 2.00 -0.20; W 1.42 2.37 1.74; B 0.72 0.94 3.16; W 2.59 -2.31 -0.23"}, "at_the_top": {"neighbours": {"N": {"count": 1, "shortest_Å": 1.88, "mean_Å": 1.88}, "W": {"count": 7, "shortest_Å": 2.6, "mean_Å": 2.83}}, "charge_e": 0.7, "volume_Å³": 13.1, "moment_μB": 0.0, "atoms_near": "N 1.25 -0.41 -1.34; B -0.31 -2.45 -0.12; W -1.69 1.10 1.64; B -2.67 -0.18 -0.16; W 2.63 0.58 -0.22; W -1.76 -1.54 1.41; W 0.92 2.32 1.24; B -1.00 2.72 0.08; W 0.01 2.27 -1.84; W 0.08 -1.57 -2.47; B 0.17 1.01 2.74; W 2.07 -2.27 -0.70; W -2.00 0.41 -2.52; W -2.18 -2.08 -1.31"}, "moving_most_across_the_top": "the guest", "at_the_end": {"neighbours": {"B": {"count": 1, "shortest_Å": 2.09, "mean_Å": 2.09}, "W": {"count": 6, "shortest_Å": 2.57, "mean_Å": 2.76}}, "charge_e": 0.21, "volume_Å³": 15.1, "moment_μB": 0.0}, "jump_Å": 2.31, "neighbours_left_behind": 6, "other_atoms_that_moved_over_1_Å": [], "band": [[0.0, 0.0], [0.3, 0.12], [0.7, 0.3], [1.1, -0.04], [1.5, -0.41], [1.9, -0.76], [2.3, -1.14], [2.3, -1.16]], "moved_with_spin": false, "rise_in_the_cell's_pressure_from_start_to_top_GPa": -0.13, "estimated_change_at_a_relaxed_volume_eV": {"barrier": -0.01}}}, {"hop": 3, "cell": 3, "between_sites_of": "W", "doubts": ["At the start, the guest lies over 1 Å from its place in the hop of the host's own atom."], "barrier_eV": {"r²SCAN": 0.31, "PBEsol": 0.21, "RPBE": 0.28}, "end_over_start_eV": {"r²SCAN": -0.64, "PBEsol": -0.78, "RPBE": -0.67}, "substitution_energy_eV": {"r²SCAN": -0.47, "PBEsol": -0.45, "RPBE": -0.51}, "binding_to_the_vacancy_eV": {"r²SCAN": -0.07, "PBEsol": -0.04, "RPBE": -0.03}, "activation_over_the_host's_own_atom_eV": {"r²SCAN": -0.39, "PBEsol": -0.49, "RPBE": -0.33}, "barrier_of_the_host's_own_atom_eV": {"r²SCAN": 0.77, "PBEsol": 0.74, "RPBE": 0.65}, "vacancy's_formation_energy_with_no_guest_eV": {"r²SCAN": 1.85, "PBEsol": 2.05, "RPBE": 1.83}, "log10_of_the_hop's_rate_per_s": {"100 °C": {"r²SCAN": 8.6, "PBEsol": 10.0, "RPBE": 9.1, "spread": 1.4}, "400 °C": {"r²SCAN": 10.8, "PBEsol": 11.6, "RPBE": 11.0, "spread": 0.8}}, "in_r²SCAN": {"with_no_vacancy": {"distance_from_the_site_Å": 1.0, "neighbours": {"W": {"count": 8, "shortest_Å": 2.51, "mean_Å": 2.64}}, "charge_e": -0.33, "volume_Å³": 14.5, "moment_μB": 0.0}, "at_the_start": {"neighbours": {"W": {"count": 7, "shortest_Å": 2.51, "mean_Å": 2.67}}, "charge_e": -0.27, "volume_Å³": 16.4, "moment_μB": 0.0, "atoms_near": "W -0.38 -1.59 1.91; W -0.64 1.06 2.24; W -0.45 -2.45 -0.72; W 1.97 -1.71 0.06; W 0.47 2.57 0.27; N -1.01 1.89 -1.71; W 2.53 0.90 -0.64; N 1.43 0.81 -2.42; W -2.19 2.14 -0.16; N 2.87 -0.16 1.23; B 1.20 -2.11 -2.19; B 0.97 -0.11 3.24"}, "at_the_top": {"neighbours": {"W": {"count": 8, "shortest_Å": 2.48, "mean_Å": 2.83}}, "charge_e": -0.2, "volume_Å³": 16.9, "moment_μB": 0.0, "atoms_near": "W 0.34 -2.37 -0.65; W 0.39 -1.48 1.98; W 0.12 1.18 2.23; N -0.10 2.06 -1.58; W -1.46 2.26 -0.09; W 1.19 2.69 0.22; W 2.71 -1.58 0.09; W -2.11 -1.70 -1.60; W -1.56 0.85 -2.62; N 2.23 0.92 -2.37; B 1.97 -1.99 -2.14; W 3.37 1.05 -0.60"}, "moving_most_across_the_top": "the guest", "at_the_end": {"neighbours": {"W": {"count": 9, "shortest_Å": 2.56, "mean_Å": 2.75}}, "charge_e": -0.26, "volume_Å³": 15.4, "moment_μB": 0.0}, "jump_Å": 2.07, "neighbours_left_behind": 3, "other_atoms_that_moved_over_1_Å": [], "band": [[0.0, 0.0], [0.2, 0.06], [0.5, 0.2], [0.8, 0.29], [0.9, 0.28], [1.1, 0.17], [1.5, -0.13], [1.6, -0.29], [1.9, -0.51], [2.0, -0.56], [2.1, -0.57]], "other_bands'_tops_eV": ["0.43"], "moved_with_spin": false, "rise_in_the_cell's_pressure_from_start_to_top_GPa": -0.41, "estimated_change_at_a_relaxed_volume_eV": {"barrier": -0.02}}}, {"hop": 4, "cell": 3, "between_sites_of": "W", "no_binding": "The guest's places with and without the vacancy are 1.2 Å apart, so the difference between two sites might count as binding.", "barrier_eV": {"r²SCAN": 0.06, "PBEsol": -0.01, "RPBE": 0.02}, "end_over_start_eV": {"r²SCAN": -1.1, "PBEsol": -1.03, "RPBE": -0.92}, "substitution_energy_eV": {"r²SCAN": 1.0, "PBEsol": 0.73, "RPBE": 0.96}, "barrier_of_the_host's_own_atom_eV": {"r²SCAN": 0.58, "PBEsol": 0.49, "RPBE": 0.55}, "vacancy's_formation_energy_with_no_guest_eV": {"r²SCAN": 2.36, "PBEsol": 2.52, "RPBE": 2.25}, "log10_of_the_hop's_rate_per_s": {"100 °C": {"r²SCAN": 12.1, "PBEsol": 12.9, "RPBE": 12.7, "spread": 0.8}, "400 °C": {"r²SCAN": 12.7, "PBEsol": 13.1, "RPBE": 13.0, "spread": 0.4}}, "in_r²SCAN": {"with_no_vacancy": {"distance_from_the_site_Å": 0.1, "neighbours": {"B": {"count": 4, "shortest_Å": 2.06, "mean_Å": 2.14}, "W": {"count": 6, "shortest_Å": 2.55, "mean_Å": 2.72}}, "charge_e": 0.84, "volume_Å³": 9.6, "moment_μB": 0.0}, "at_the_start": {"neighbours": {"B": {"count": 3, "shortest_Å": 2.04, "mean_Å": 2.22}, "W": {"count": 6, "shortest_Å": 2.55, "mean_Å": 2.81}}, "charge_e": 0.64, "volume_Å³": 12.2, "moment_μB": 0.0, "atoms_near": "B -1.45 -1.27 -0.67; B 0.38 -0.32 2.18; B 0.93 2.18 -0.26; W -1.05 2.18 0.81; W 2.37 0.32 -0.92; B 2.09 -0.91 1.31; W 0.62 -1.81 -2.01; W 2.01 1.47 1.50; W -1.33 -1.97 1.73; N -2.64 0.96 1.20; W -2.92 0.74 -0.79; B 0.33 -3.17 0.64; W -0.55 3.06 -1.62"}, "at_the_top": {"neighbours": {"B": {"count": 2, "shortest_Å": 2.02, "mean_Å": 2.13}, "W": {"count": 6, "shortest_Å": 2.51, "mean_Å": 2.82}}, "charge_e": 0.56, "volume_Å³": 12.9, "moment_μB": 0.0, "atoms_near": "B -1.38 -1.45 -0.28; B 1.04 1.99 0.14; W -0.90 1.94 1.31; W 2.46 0.16 -0.50; B 0.45 -0.45 2.58; W 0.74 -2.02 -1.67; W -2.80 0.54 -0.41; B 2.11 -1.04 1.70; N -2.55 0.78 1.59; W -0.49 2.85 -1.18; W 2.12 1.34 1.92; W -1.29 -2.20 2.16; B 0.39 -3.36 1.06"}, "moving_most_across_the_top": "the guest", "at_the_end": {"neighbours": {"B": {"count": 2, "shortest_Å": 2.21, "mean_Å": 2.24}, "W": {"count": 8, "shortest_Å": 2.57, "mean_Å": 2.75}}, "charge_e": 0.06, "volume_Å³": 13.5, "moment_μB": 0.0}, "jump_Å": 1.7, "neighbours_left_behind": 3, "other_atoms_that_moved_over_1_Å": [], "band": [[0.0, 0.0], [0.0, 0.01], [0.4, 0.1], [0.8, -0.05], [1.1, -0.4], [1.4, -0.84], [1.6, -0.98], [1.7, -1.01], [1.7, -1.03]], "moved_with_spin": false, "rise_in_the_cell's_pressure_from_start_to_top_GPa": -0.08, "estimated_change_at_a_relaxed_volume_eV": {"barrier": -0.01}}}], "run_times": ["r²SCAN relaxations and elastic bands in our DFT code, for a hop into a vacancy, 4 runs (109 atoms): 33 to 39 s each on one H200.", "searches for lower electronic states, and single points in r²SCAN, PBEsol and RPBE, in our DFT code, 7 runs (109 to 110 atoms): 34 to 102 s each on one H200.", "a search for paths on the learned potential PET-MAD-S 1.6, 4 runs (109 atoms): 470 to 997 s each on 4 vCPUs (AMD EPYC, Intel Xeon).", "r²SCAN relaxations and elastic bands in our DFT code, for a hop into a vacancy, 4 runs (109 atoms): 26 to 57 s each on one H100.", "searches for lower electronic states, and single points in r²SCAN, PBEsol and RPBE, in our DFT code, 8 runs (109 to 110 atoms): 31 to 95 s each on one H100.", "r²SCAN relaxations in our DFT code, of a guest on the host's site, 4 runs (110 atoms): 157 to 621 s each on 8 vCPUs (AMD EPYC 9755, Intel Xeon).", "r²SCAN relaxation of an element's crystal in our DFT code, 2 runs (1 to 2 atoms): 6 to 9 s each on 8 vCPUs (AMD EPYC).", "PBEsol relaxation of an element's crystal in our DFT code, 2 runs (1 to 2 atoms): 5 to 7 s each on 8 vCPUs (AMD EPYC).", "RPBE relaxation of an element's crystal in our DFT code, 2 runs (1 to 2 atoms): 6 to 8 s each on 8 vCPUs (AMD EPYC)."]}